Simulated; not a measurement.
{"formula": "CsRh(SO4)2", "space_group": "P-3", "property": "spin–orbit splittings at the band edges", "method": {"name": "r²SCAN with spin–orbit coupling", "program": "dft", "known_error": "In our tests on 11 semiconductors with no atom heavier than tellurium, r²SCAN's split-off energies were typically 5% under the measured ones (in Carrier and Wei, arXiv:cond-mat/0403409), while its gaps are usually too narrow, and its spin splittings have had only one test against measurement (Sakano et al., arXiv:1205.3005)."}, "notes": ["The bands, and so the gap, were made self-consistent with spin–orbit coupling, with no atom moved.", "The crystal has an inversion, which with time reversal keeps every level twofold, so no band's spins are split.", "Coordinates of k are in the reciprocal axes of the conventional cell.", "The remaining notes are on the crystal's structure and ground state.", "In our tests on compounds of Rh, Ir, Pd, Pt or Au with oxygen or a halogen, the gap in r²SCAN was typically 30 to 50% narrower than HSE06's, which may itself be too wide."], "values": {"r²SCAN_gap_without_the_coupling_eV": 2.35, "r²SCAN_gap_with_the_coupling_eV": 2.34, "valence_top_at": "L", "conduction_bottom_at": "near k = (0.29, −0.12, 0.25)", "valence_spin_splitting_meV": 0, "valence_spin_splitting_coefficient_α_eV_Å": 0, "conduction_spin_splitting_meV": 0, "conduction_spin_splitting_coefficient_α_eV_Å": 0}, "structure": {"cell": {"a": 4.78, "c": 9.047}, "sites": [["Cs", "1a", 0, 0, 0], ["Rh", "1b", 0, 0, 0.5], ["S", "2d", "1/3", "2/3", 0.3118], ["O", "2d", "1/3", "2/3", 0.151], ["O", "6g", 0.0486, 0.3607, 0.3647]], "relaxed_in": "r²SCAN", "starting_structure": "a calculated one, made by putting other elements into a structure from the Materials Project or the Crystallography Open Database and relaxing it with the learned potential PET-OMat"}, "ground_state": {"method": "r²SCAN", "program": "dft", "energy_above_hull_meV_per_atom": 0, "magnetic_order": "none"}, "notes_on_the_results": {"notes": ["Without the coupling, neither edge is a threefold level that lies clear of the other bands, so no split-off energy is given."]}, "run_times": {"this_property": ["r²SCAN+SOC single point with band energies (12 atoms, 75 k-points, with a search for the band edges over many further k-points): 9 s on 16 vCPUs (Intel Xeon)."]}}